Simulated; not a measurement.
{"formula": "YAgSnCl6", "space_group": "P-31c", "property": "Bader charges", "method": {"name": "r²SCAN+rVV10, with Bader's analysis of the density", "program": "our DFT code", "known_error": "In our tests on over 100 crystals, our DFT code's and VASP's mean charges of an element differed by 0.01 e in the median, and by about 0.3 e at most, in perchlorates, where our DFT code's match a calculation with all the electrons."}, "notes": ["A Bader charge is not an oxidation state: in a salt it's usually smaller, and in an alloy it also counts how the atoms share the space.", "Our own script averages the atoms' charges, and gives any maximum of the density on a bond between two like atoms of a non-metal or metalloid to those atoms.", "The values leave out spin–orbit coupling.", "The remaining notes are on the crystal's structure and ground state.", "r²SCAN+rVV10 puts Cu's and Ag's filled d levels too high, so such a compound's gap is typically 1 to 2 eV too narrow, and can close."], "structure": {"cell": {"a": 6.776, "c": 12.376}, "sites": [["Ag", "2c", "1/3", "2/3", 0.25], ["Y", "2d", "2/3", "1/3", 0.25], ["Sn", "2b", 0, 0, 0], ["Cl", "12i", 0.0096, 0.3526, 0.627]], "relaxed_in": "r²SCAN+rVV10", "starting_structure": "a calculated one from the Alexandria database"}, "values": {"mean_charges_e": {"Ag": 0.63, "Y": 2.19, "Sn": 1.4, "Cl": -0.7}, "mean_basin_volumes_Å3": {"Ag": 19.1, "Y": 14.0, "Sn": 22.3, "Cl": 31.5}}, "ground_state": {"method": "r²SCAN+rVV10", "program": "our DFT code", "energy_above_hull_meV_per_atom": 37, "magnetic_order": "none"}, "run_times": {"this_property": ["Our DFT code, r²SCAN+rVV10 single point with Bader charges (18 atoms, 75 k-points): 34 s on 4 vCPUs (Intel Xeon)."]}}